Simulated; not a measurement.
{"formula": "Sr2Ag6InGa", "space_group": "C2/m", "property": "plasma frequency and Fermi velocity", "method": {"name": "r²SCAN", "program": "The DFT code and BoltzTraP2 26.3.1", "known_error": "In our tests on 28 metals, its plasma frequencies missed the measured ones by 13% in the median and were mostly too high, most of all in the magnets Fe and FeSn, at 1.7 and 2.6 times the measured."}, "notes": ["BoltzTraP2 interpolated the bands from 4778 irreducible k-points. The sums over the Fermi surface are at 300 K, without spin–orbit coupling. The plasma frequency is Drude's, unscreened. All electrons are taken to have one mean free path λ, which isn't calculated. Correlations that make electrons heavier are left out."], "structure": {"cell": {"a": 12.829, "b": 5.748, "c": 8.99, "beta": 131.83}, "sites": [["Sr", "4i", 0.2535, 0, 0.7971], ["Ag", "4i", 0.2517, 0, 0.4065], ["Ag", "8j", 0.0124, 0.2516, 0.2718], ["In", "2a", 0, 0, 0], ["Ga", "2d", 0, 0.5, 0.5]], "relaxed_in": "r²SCAN", "starting_structure": "a calculated one from the Alexandria database"}, "values": {"plasma_frequency_eV": 3.85, "rms_fermi_velocity_1e5_m_per_s": 6.7, "resistivity_times_mean_free_path_1e-16_ohm_m2": 23.6, "lowest_plasma_frequency_eV": 3.63, "highest_plasma_frequency_eV": 4.19, "resistivity_times_mean_free_path_along_best_axis_1e-16_ohm_m2": 20.1, "resistivity_times_mean_free_path_along_worst_axis_1e-16_ohm_m2": 28.3}, "ground_state": {"method": "r²SCAN", "program": "dft", "energy_above_hull_meV_per_atom": 103, "magnetic_order": "none"}, "notes_on_the_results": {"notes": ["The plasma frequency is 4.19 eV at 5° from c, 3.70 at 5° from the normal to the bc plane and 3.63 along b, with a root mean square of 3.85. On their own k-mesh, these sums have 0.31 states per eV and atom at the Fermi level.", "The resistivity times λ is 20.1 × 10⁻¹⁶ Ω m² at 6° from c, 23.7 at 6° from the normal to the bc plane and 28.3 along b, with a harmonic mean of 23.6."]}, "run_times": {"this_property": ["r²SCAN single point with band energies, 14 runs (10 atoms, 180 k-points): from 14 s (bands at 242 k-points) to 70 s (bands at 320 k-points) on 16 vCPUs, summing to 7.5 min.", "BoltzTraP2, band interpolation and Boltzmann transport, 4 runs (10 atoms, 6 bands): from 5 s (95 irreducible k-points) to 41 s (1,721 irreducible k-points) on 4 vCPUs, summing to 61 s.", "BoltzTraP2, band interpolation and Boltzmann transport (10 atoms, 6 bands, 4,778 irreducible k-points): 52 s on 32 vCPUs (AMD EPYC).", "Together these used 2.5 vCPU-hours."]}}